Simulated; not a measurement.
{"formula": "PbMoO4", "space_group": "I4_1/a", "property": "cell", "units": {"volume": "Å³ per atom", "a": "Å", "c": "Å"}, "notes": ["The measured volume is a single paper's, mostly at room temperature, and other papers' can differ from it by 1 or 2%.", "A calculated cell leaves out zero-point and thermal expansion, unless its method names them.", "The starting structure is a measured one from the Crystallography Open Database, with 12 atoms in the primitive cell.", "The ground states with a U are in PBE+U (U = 4.38 eV on Mo).", "A method without structure_from relaxed the crystal itself. Its time sums all of its runs on this crystal, with any search of magnetic orders. A method with structure_from starts from that ground state, whose runs its time leaves out, and so does one with relaxed_again_from, which then relaxes the crystal by its own method. Runs on elements and free atoms, which many crystals share, are mostly left out too. Machines differ, so like runs' times can differ severalfold. K-points are counted before symmetry."], "caution": "Some of these results are doubtful; see the notes after them.", "calculated": {"the local density approximation": [{"method": "LDA", "program": "our DFT code", "values": {"volume": 14.08, "a": 5.371, "c": 11.711}, "vCPU_hours": 0.084, "longest_run": "Our DFT code, LDA relaxation (12 atoms, 75 k-points, 10 steps): 25 s on 4 vCPUs (Intel Xeon)"}], "GGAs": [{"method": "AM05", "program": "VASP 6.6.1", "values": {"volume": 14.99, "a": 5.452, "c": 12.1}}, {"method": "BLYP", "program": "our DFT code", "values": {"volume": 16.23, "a": 5.578, "c": 12.517}, "vCPU_hours": 0.069, "longest_run": "Our DFT code, BLYP relaxation (12 atoms, 75 k-points, 11 steps): 24 s on 4 vCPUs (Intel Xeon)"}, {"method": "PBE", "program": "VASP 6.6.1", "values": {"volume": 15.58, "a": 5.511, "c": 12.315}}, {"method": "PBE", "program": "our DFT code", "values": {"volume": 15.57, "a": 5.51, "c": 12.313}, "vCPU_hours": 0.16, "longest_run": "Our DFT code, PBE relaxation (12 atoms, 75 k-points, 11 steps): 64 s on 4 vCPUs (Intel Xeon)"}, {"method": "PBEsol", "program": "our DFT code", "values": {"volume": 14.72, "a": 5.428, "c": 11.986}, "vCPU_hours": 0.069, "longest_run": "Our DFT code, PBEsol relaxation (12 atoms, 75 k-points, 7 steps): 17 s on 4 vCPUs (Intel Xeon)"}, {"method": "PBEsol", "program": "VASP 6.6.1", "values": {"volume": 14.74, "a": 5.431, "c": 11.992}}, {"method": "revPBE", "program": "our DFT code", "values": {"volume": 16.16, "a": 5.561, "c": 12.538}, "vCPU_hours": 0.15, "longest_run": "Our DFT code, revPBE relaxation (12 atoms, 75 k-points, 12 steps): 45 s on 4 vCPUs (Intel Xeon)"}, {"method": "RPBE", "program": "our DFT code", "values": {"volume": 16.38, "a": 5.58, "c": 12.624}, "vCPU_hours": 0.16, "longest_run": "Our DFT code, RPBE relaxation (12 atoms, 75 k-points, 13 steps): 70 s on 4 vCPUs (Intel Xeon)"}, {"method": "PBEsol, at 300 K with vibrations, on the crystal relaxed again in that", "program": "Our DFT code; the learned potential PET-OMAD; the learned potential PET-MAD; the learned potential PET-OMat", "relaxed_again_from": "r²SCAN", "calculation": "quasi-harmonic phonons", "notes": ["Learned potentials only chose its wavevectors and screened its stability."], "values": {"volume": 14.98}, "details": {"volume": "and 14.72 without them"}, "vCPU_hours": 5.5, "longest_run": "Our DFT code, PBEsol single point (24 atoms, 48 k-points): 92 s on 4 vCPUs (Intel Xeon)"}], "GGAs with dispersion forces": [{"method": "BEEF-vdW", "program": "VASP 6.6.1", "values": {"volume": 15.92, "a": 5.54, "c": 12.447}}, {"method": "optB86b-vdW", "program": "VASP 6.6.1", "values": {"volume": 15.01, "a": 5.455, "c": 12.103}}, {"method": "optB88-vdW", "program": "VASP 6.6.1", "values": {"volume": 15.18, "a": 5.474, "c": 12.16}}, {"method": "PBE+D3", "program": "our DFT code", "caution": "Some of these results are doubtful; see the notes after them.", "values": {"volume": 15.12, "a": 5.463, "c": 12.155}, "vCPU_hours": 0.15, "longest_run": "Our DFT code, PBE+D3 relaxation (12 atoms, 75 k-points, 7 steps): 24 s on 4 vCPUs (Intel Xeon)"}, {"method": "rev-vdW-DF2", "program": "VASP 6.6.1", "values": {"volume": 15.08, "a": 5.464, "c": 12.127}}, {"method": "revPBE+D3", "program": "our DFT code", "caution": "Some of these results are doubtful; see the notes after them.", "values": {"volume": 15.25, "a": 5.471, "c": 12.229}, "vCPU_hours": 0.098, "longest_run": "Our DFT code, revPBE+D3 single point with band energies (12 atoms, 75 k-points, bands at 51 k-points): 17 s on 4 vCPUs (Intel Xeon)"}, {"method": "rVV10", "program": "VASP 6.6.1", "values": {"volume": 15.37, "a": 5.499, "c": 12.199}}, {"method": "vdW-DF-cx", "program": "VASP 6.6.1", "values": {"volume": 14.83, "a": 5.438, "c": 12.035}}, {"method": "vdW-DF2", "program": "VASP 6.6.1", "values": {"volume": 16.29, "a": 5.589, "c": 12.519}}, {"method": "vdW-DF3-opt2", "program": "VASP 6.6.1", "values": {"volume": 14.98, "a": 5.455, "c": 12.083}}], "meta-GGAs": [{"method": "LAK", "program": "VASP 6.6.1", "values": {"volume": 15.51, "a": 5.511, "c": 12.254}}, {"method": "MS2", "program": "VASP 6.6.1", "values": {"volume": 14.81, "a": 5.438, "c": 12.023}}, {"method": "revTPSS", "program": "VASP 6.6.1", "values": {"volume": 15.0, "a": 5.463, "c": 12.062}}, {"method": "r²SCAN", "program": "our DFT code", "values": {"volume": 14.96, "a": 5.455, "c": 12.067}, "vCPU_hours": 0.077, "H100_GPU_hours": 0.00079, "longest_run": "Our DFT code, r²SCAN relaxation (12 atoms, 75 k-points, 6 steps): 25 s on 4 vCPUs (Intel Xeon)"}, {"method": "r²SCAN", "program": "VASP 6.6.1", "values": {"volume": 14.99, "a": 5.457, "c": 12.076}}, {"method": "r²SCAN", "program": "ABINIT 10.8.3", "values": {"volume": 14.98, "a": 5.458, "c": 12.068}}, {"method": "r²SCAN+D3", "program": "our DFT code", "caution": "Some of these results are doubtful; see the notes after them.", "values": {"volume": 14.75, "a": 5.434, "c": 11.989}, "vCPU_hours": 0.12, "longest_run": "Our DFT code, r²SCAN+D3 relaxation (12 atoms, 75 k-points, 9 steps): 37 s on 4 vCPUs (Intel Xeon)"}, {"method": "r²SCAN+D4", "program": "our DFT code", "values": {"volume": 15.0, "a": 5.463, "c": 12.058}, "vCPU_hours": 0.16, "longest_run": "Our DFT code, r²SCAN+D4 relaxation (12 atoms, 75 k-points, 10 steps): 42 s on 4 vCPUs (Intel Xeon)"}, {"method": "r²SCAN+rVV10", "program": "our DFT code", "values": {"volume": 14.69, "a": 5.428, "c": 11.965}, "vCPU_hours": 0.3, "longest_run": "Our DFT code, r²SCAN+rVV10 relaxation (12 atoms, 75 k-points, 11 steps): 31 s on 16 vCPUs (Intel Xeon)"}, {"method": "SCAN", "program": "VASP 6.6.1", "values": {"volume": 14.82, "a": 5.442, "c": 12.014}}, {"method": "r²SCAN, at 300 K with vibrations", "program": "Our DFT code; the learned potential PET-OMAD; the learned potential PET-MAD; the learned potential PET-OMat", "structure_from": "r²SCAN", "calculation": "quasi-harmonic phonons", "notes": ["Learned potentials only chose its wavevectors and screened its stability."], "values": {"volume": 15.24}, "details": {"volume": "and 14.96 without them"}, "vCPU_hours": 14, "longest_run": "Our DFT code, r²SCAN single point (24 atoms, 48 k-points): 60 s on 16 vCPUs (Intel Xeon)"}], "functionals with a Hubbard U": [{"method": "PBE+U", "program": "our DFT code", "values": {"volume": 15.58, "a": 5.514, "c": 12.299}, "vCPU_hours": 0.27, "longest_run": "Our DFT code, PBE+U relaxation (12 atoms, 75 k-points, 10 steps): 70 s on 4 vCPUs (Intel Xeon)"}], "hybrid functionals": [{"method": "B3LYP", "program": "our DFT code", "values": {"volume": 15.7, "a": 5.528, "c": 12.332}, "vCPU_hours": 0.51, "H100_GPU_hours": 0.00079, "longest_run": "Our DFT code, B3LYP relaxation (12 atoms, 16 k-points, 7 steps): 66 s on 16 vCPUs (Intel Xeon)"}, {"method": "HSE06", "program": "our DFT code", "values": {"volume": 15.16, "a": 5.468, "c": 12.167}, "vCPU_hours": 0.79, "H100_GPU_hours": 0.00079, "longest_run": "Our DFT code, HSE06 single point with band energies (12 atoms, 32 k-points, bands at 3 k-points): 80 s on 16 vCPUs (Intel Xeon)"}, {"method": "HSE06", "program": "VASP 6.6.1", "values": {"volume": 15.13, "a": 5.462, "c": 12.172}}, {"method": "HSE06+D3", "program": "our DFT code", "caution": "Some of these results are doubtful; see the notes after them.", "values": {"volume": 14.61, "a": 5.41, "c": 11.978}, "vCPU_hours": 1.5, "longest_run": "Our DFT code, HSE06+D3 relaxation (12 atoms, 32 k-points, 6 steps): 4.2 min on 16 vCPUs (Intel Xeon)"}, {"method": "HSEsol", "program": "our DFT code", "values": {"volume": 14.55, "a": 5.409, "c": 11.934}, "vCPU_hours": 0.48, "H100_GPU_hours": 0.00079, "longest_run": "Our DFT code, HSEsol relaxation (12 atoms, 16 k-points, 6 steps): 61 s on 16 vCPUs (Intel Xeon)"}, {"method": "PBE0", "program": "our DFT code", "values": {"volume": 15.13, "a": 5.466, "c": 12.157}, "vCPU_hours": 0.83, "H100_GPU_hours": 0.00079, "longest_run": "Our DFT code, PBE0 single point with band energies (12 atoms, 32 k-points, bands at 3 k-points): 1.9 min on 16 vCPUs (Intel Xeon)"}, {"method": "r²SCAN0", "program": "our DFT code", "values": {"volume": 14.8, "a": 5.436, "c": 12.018}, "vCPU_hours": 0.43, "H100_GPU_hours": 0.00079, "longest_run": "Our DFT code, r²SCAN0 relaxation (12 atoms, 16 k-points, 5 steps): 51 s on 16 vCPUs (Intel Xeon)"}, {"method": "r²SCANh", "program": "our DFT code", "values": {"volume": 14.89, "a": 5.447, "c": 12.047}, "vCPU_hours": 0.75, "H100_GPU_hours": 0.00079, "longest_run": "Our DFT code, r²SCANh relaxation (12 atoms, 16 k-points, 5 steps): 89 s on 16 vCPUs (Intel Xeon)"}], "quantum Monte Carlo and coupled clusters": [{"method": "AFQMC", "program": "Our DFT code; VASP 6.6.1", "structure_from": "r²SCAN", "calculation": "AFQMC on the volume", "qualified_as": {"volume": "in a supercell of 12 atoms, carried to the infinite crystal by the RPA"}, "uncertainty_of_the_calculation": {"volume": 0.17}, "notes": ["Our DFT code calculated the energy by auxiliary-field quantum Monte Carlo (AFQMC) at 13.54, 14.96 and 16.53 Å³ per atom, in a supercell of 12 atoms at one k-point, with a basis made from PBEsol's orbitals. VASP carried it to the infinite crystal by the random-phase approximation (RPA) on Hartree–Fock orbitals. The cell's shape changes as it does under a slight pressure in r²SCAN. At each volume, r²SCAN relaxed the atoms."], "values": {"volume": 14.75}}]}, "without_a_value": [{"methods": ["r²SCAN-L in VASP"], "why": "Our set-up doesn't run it."}, {"methods": ["OFR2 in VASP"], "why": "Our set-up doesn't run it."}], "notes_on_the_results": {"notes_on_several_methods": [{"methods": ["PBE+D3", "revPBE+D3", "r²SCAN+D3", "HSE06+D3"], "note": "D3's coefficients change steeply with this crystal's size, which may have given it a false cell, energy, modulus or magnetic order."}]}}